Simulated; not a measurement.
{"series": "The resistivity of foreign atoms on the Ni site 4h of Ni5Al3", "what_changes": "the foreign element", "about": "These values are gathered from the members' own records, and the series may have further members that aren't given here. A pair of members is compared in the methods that have both. The methods disagree on it if two put it in opposite orders, each by more than any stated margin, and it's otherwise too close to tell if one is within that margin. Signs are counted likewise. A percentage is null where the mean size is within the margin. Agreement between methods doesn't show that they're right.", "quantities": [{"quantity": "the added resistivity in the dilute limit, in µΩ·cm per at.%, as a mean over directions", "methods_and_checks": ["The cold residual resistivity of a lone relaxed defect, by plane-wave PAW DFT, with no spin–orbit coupling. This method passed its lab check on elemental metals. The main method differed from the measured residual resistivities of 67 solutes and vacancies, in 12 elemental metals, by 30% on average, where our limit for passing is 35%. The 6 vacancies were off by a factor of 1.6 on average (5 too high), and the 12 solutes in cobalt by a factor of 1.6 on average (11 too low). The worst was a magnetic solute, too low by a factor of 4.9 in r²SCAN, but within a quarter in three other functionals. The main method differed from 6 less certain values, among them Ru's only two, by a factor of 2.3 on average. We found no measurement for Rh, Ir or a compound."], "members": [{"member": "N bound to a vacancy on the Ni site 4h", "r²SCAN": 37.0, "PBEsol": 35.5, "RPBE": 35.9, "LAK": 38.6}, {"member": "O bound to a vacancy on the Ni site 4h", "r²SCAN": 29.9, "PBEsol": 29.1, "RPBE": 29.4, "LAK": 30.8}, {"member": "Cl bound to a vacancy on the Ni site 4h", "r²SCAN": 40.8, "PBEsol": 40.8, "RPBE": 40.9, "LAK": 41.2}], "agreement": {"margin": 0.1, "all methods": {"on_each_member's_sign": {"agree": 3, "disagree": 0}, "on_each_pair's_order": {"agree": 3, "disagree": 0}}, "PBEsol against r²SCAN": {"on_each_member's_sign": {"agree": 3, "disagree": 0}, "on_each_pair's_order": {"agree": 3, "disagree": 0}, "mean_difference": -0.767, "mean_absolute_difference_as_percent_of_the_mean_size": 2.1, "mean_absolute_difference_in_changes_between_members_as_percent_of_their_mean_size": 13.8}, "RPBE against r²SCAN": {"on_each_member's_sign": {"agree": 3, "disagree": 0}, "on_each_pair's_order": {"agree": 3, "disagree": 0}, "mean_difference": -0.5, "mean_absolute_difference_as_percent_of_the_mean_size": 1.6, "mean_absolute_difference_in_changes_between_members_as_percent_of_their_mean_size": 11.0}, "LAK against r²SCAN": {"on_each_member's_sign": {"agree": 3, "disagree": 0}, "on_each_pair's_order": {"agree": 3, "disagree": 0}, "mean_difference": 0.967, "mean_absolute_difference_as_percent_of_the_mean_size": 2.7, "mean_absolute_difference_in_changes_between_members_as_percent_of_their_mean_size": 11.0}}}]}